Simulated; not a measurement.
{"formula": "C14H15Cl2N3Zn", "space_group": "P-1", "property": "effective masses", "method": {"name": "r²SCAN+rVV10 without spin–orbit coupling or phonons, as the bare bands' conductivity masses, averaged over each edge's carriers at 300 K", "program": "The DFT code and BoltzTraP2 26.3.1"}, "notes": ["A carrier's mass is the harmonic mean over directions.", "The distance to the next band is the least at one k-point, among the states within 0.1 eV of the edge.", "A density-of-states mass gives the effective density of states at 300 K, and can lie under the conductivity mass where a band isn't parabolic.", "Values are capped at 50 mₑ. A heavier mass is only rough, and the interpolation's noise can make it far too light.", "Coordinates of k are in the reciprocal axes of the conventional cell."], "caution": "The crystal's structure or ground state is in some doubt; see the notes after the results.", "structure": {"cell": {"a": 6.877, "b": 7.239, "c": 15.157, "alpha": 93.06, "beta": 95.06, "gamma": 95.75}, "sites": [["N", "2i", 0.0067, 0.2324, 0.284], ["N", "2i", 0.1469, 0.2149, 0.4545], ["N", "2i", 0.1907, 0.7317, 0.0791], ["H", "2i", 0.0399, 0.1487, 0.8648], ["H", "2i", 0.0652, 0.3967, 0.8721], ["H", "2i", 0.1107, 0.7309, 0.2074], ["H", "2i", 0.1689, 0.2441, 0.0011], ["H", "2i", 0.1726, 0.6939, 0.3549], ["H", "2i", 0.1759, 0.2245, 0.6761], ["H", "2i", 0.2474, 0.2282, 0.1609], ["H", "2i", 0.2597, 0.7049, 0.6705], ["H", "2i", 0.3057, 0.6742, 0.5111], ["H", "2i", 0.3628, 0.7705, 0.7984], ["H", "2i", 0.3697, 0.1719, 0.5494], ["H", "2i", 0.3887, 0.6584, 0.1799], ["H", "2i", 0.4438, 0.7564, 0.9563], ["H", "2i", 0.4317, 0.5754, 0.0721], ["H", "2i", 0.495, 0.8141, 0.1076], ["Zn", "2i", 0.2837, 0.2124, 0.3412], ["C", "2i", 0.0404, 0.7451, 0.563], ["C", "2i", 0.0398, 0.7284, 0.1403], ["C", "2i", 0.0497, 0.7654, 0.8063], ["C", "2i", 0.052, 0.2427, 0.0445], ["C", "2i", 0.0816, 0.721, 0.4078], ["C", "2i", 0.0962, 0.2336, 0.1345], ["C", "2i", 0.1105, 0.7385, 0.6554], ["C", "2i", 0.1092, 0.2345, 0.6093], ["C", "2i", 0.1439, 0.7474, 0.9913], ["C", "2i", 0.1581, 0.7107, 0.4951], ["C", "2i", 0.2195, 0.2048, 0.5382], ["C", "2i", 0.2453, 0.7628, 0.8415], ["C", "2i", 0.2913, 0.7547, 0.9313], ["C", "2i", 0.3871, 0.6932, 0.111], ["Cl", "2i", 0.4448, 0.9767, 0.3065], ["Cl", "2i", 0.4591, 0.4853, 0.3327]], "relaxed_in": "r²SCAN+rVV10", "starting_structure": "a measured one from the Crystallography Open Database"}, "values": {"electron_mass_mₑ": 7.3, "electron_masses_by_direction_mₑ": {"at 21° from the normal to the bc plane": 3.1, "at 21° from b": 14, "at 7° from the normal to the ab plane": "over 50"}, "electron_density_of_states_mass_mₑ": 5.4, "effective_density_of_conduction_states_at_300_K_per_cm3": 3.2e+20, "conduction_bottom_at": "zone-boundary point k = (0.5, 0, −0.5)", "distance_to_the_next_conduction_band_eV": 0.16, "hole_mass_mₑ": 4.0, "hole_masses_by_direction_mₑ": {"at 7° from [101]": 1.8, "at 25° from b": 8.9, "at 26° from [110]": 13}, "hole_density_of_states_mass_mₑ": 4.2, "effective_density_of_valence_states_at_300_K_per_cm3": 2.1e+20, "valence_top_at": "zone-boundary point k = (0.5, 0, −0.5)", "distance_to_the_next_valence_band_eV": 0.04}, "ground_state": {"method": "r²SCAN+rVV10", "program": "dft", "energy_above_hull_meV_per_atom": 188, "magnetic_order": "none"}, "notes_on_the_results": {"notes": ["Electrons, whose edge lies at the zone-boundary point k = (0.5, 0, −0.5): 3.07 mₑ at 21° from the normal to the bc plane, 13.7 at 21° from b and 86 at 7° from the normal to the ab plane, with a harmonic mean of 7.31. Their density-of-states mass, with all bands and valleys, is 5.42 mₑ. At the edge's own wavevector, the next band lies 0.33 eV higher. Among the states within 0.1 eV of the edge, that vertical distance falls to about 0.16 eV.", "The remaining notes are on the crystal's structure and ground state.", "In our tests on crystals of molecules, so narrow a gap in r²SCAN+rVV10 was typically 25 to 40% narrower than HSE06's, which may itself be too narrow."], "on_the_method": {"known_error": "We have no test on crystals of molecules or on bands as narrow as its electrons' and holes', whose masses depend strongly on the functional, and whose real carriers often hop as small polarons."}}, "run_times": {"this_property": ["r²SCAN+rVV10 single point with band energies, 5 runs (70 atoms, 16 k-points): from 36 s (bands at 38 k-points) to 2.9 min (bands at 320 k-points) on 16 vCPUs (Intel Xeon), summing to 8.7 min.", "BoltzTraP2, band interpolation and Boltzmann transport (70 atoms, 4 bands, 536 irreducible k-points): 5 s on 4 vCPUs (AMD EPYC).", "Together these used 2.3 vCPU-hours."]}}